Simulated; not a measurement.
{"formula": "V3Pd2Pt3", "space_group": "Immm", "property": "orbital make-up of the electronic states", "method": {"name": "r²SCAN, with Löwdin's projections of the states", "program": "our DFT code", "known_error": "In our tests on 61 crystals, our DFT code and VASP agreed within 0.05 eV on a centre and 1 point on a share nine times in ten, but another choice of orbitals often changes a share by 10 to 60% of itself, and typically moves a centre by 0.1 eV, or by 0.3 for an early metal's d and 0.7 for a metal's p."}, "notes": ["Our DFT code projects the states on free atoms' orbitals, made orthogonal by Löwdin's method, and our own script averages over energy, so counts and shares are approximate.", "A shell's centre is the mean energy of the middle 80% of its filled states, over all its element's atoms, and its marks are the means around their 10% and 90% points. Its count includes its share of the bonds, so a formally empty shell has one too.", "Energies are from the Fermi level, and states are counted down to −12 eV, or −17 for V 3d. A shell may have gaps between its marks, so its centre is a mean and needn't be a level. Weight in a distant band can pull a mark far out, and the centre too.", "Densities of states are of both spins, and are converged to about 5%, except beside narrow peaks and in dips. Those at the Fermi level are averaged over about 0.1 eV, so beside a steep edge they take in its tail.", "The rest of the states lies in shells that aren't named, such as most elements' outer s, or in no orbital, as between the atoms. Most metals' empty p shells aren't projected on, so their neighbours' counts and shares take in part of that weight.", "These states are calculated without spin–orbit coupling, which would split Pt 5d.", "The remaining notes are on the crystal's structure and ground state.", "r²SCAN can give a metal moments that are too large, or that the real one lacks, and can choose the wrong order.", "r²SCAN's large moments on V made several metals' volumes over 5% too large in our tests."], "caution": "The crystal's structure or ground state is in some doubt; see the notes after the results.", "values": {"filled_shells": {"V 3d": {"electrons_per_atom": 3.8, "centre_eV": -2.04, "lower_mark_eV": -5.3, "upper_mark_eV": -0.3}, "Pd 4d": {"electrons_per_atom": 9.2, "centre_eV": -3.39, "lower_mark_eV": -5.4, "upper_mark_eV": -1.4}, "Pt 5d": {"electrons_per_atom": 8.9, "centre_eV": -4.06, "lower_mark_eV": -5.9, "upper_mark_eV": -1.7}}, "states_at_the_fermi_level_per_eV_per_atom": 0.9, "mean_states_per_eV_per_atom_in_ranges_from_the_fermi_level": {"−1.5 to 0 eV": 0.88, "−0.3 to 0 eV": 0.82, "0 to 0.3 eV": 0.92, "0 to 1.5 eV": 0.93}, "shares_at_the_fermi_level_percent": {"V 3d": 58, "Pt 5d": 20, "Pd 4d": 12, "the rest": 10}, "states_at_the_fermi_level_per_eV_per_atom_of_its_element": {"V 3d": 1.41, "Pd 4d": 0.43, "Pt 5d": 0.47}}, "structure": {"cell": {"a": 3.792, "b": 3.898, "c": 15.797}, "sites": [["V", "2a", 0, 0, 0], ["V", "4j", 0.5, 0, 0.3717], ["Pd", "4i", 0, 0, 0.2527], ["Pt", "2c", 0.5, 0.5, 0], ["Pt", "4j", 0.5, 0, 0.1202]], "relaxed_in": "r²SCAN", "starting_structure": "a calculated one from the Alexandria database"}, "ground_state": {"method": "r²SCAN", "program": "our DFT code", "energy_above_hull_meV_per_atom": 57, "magnetic_order": "antiferromagnetic"}, "notes_on_the_results": {"notes": ["Within 1.5 eV of the Fermi level the density of states, per eV and atom and averaged over about 0.1 eV, is highest (1.03) at +1.10 eV. Within 1.5 eV of the Fermi level it is lowest (0.79) at −0.20 eV.", "The remaining notes are on the crystal's structure and ground state.", "In its magnetic order, a distortion strains the crystal by up to 0.3% and shifts atoms by up to 0.03 Å, which is averaged out in the structure that is given."]}, "run_times": {"this_property": ["Our DFT code, r²SCAN single point with density of states (16 atoms, 245 k-points, 1,404-point k-mesh for the density of states, spin-polarised): 2.9 min on 16 vCPUs (AMD EPYC)."]}}